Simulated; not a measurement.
{"material": "amorphous Hf₀.₈P₀.₂O₂.₁ on Ge", "family": "amorphous insulators on silicon, germanium and other cubic channels", "design": {"channel": "Ge", "host": "Hf", "guest": "P", "share": 0.2, "nitrogen": 0}, "what": "one periodic stack of amorphous Hf₀.₈P₀.₂O₂.₁ and Ge(001), with two interfaces", "formula": "Hf32Ge88O100P8", "method": "A stack is periodic, with two abrupt interfaces on Ge(001), and has no native oxide, interlayer, hydrogen or fixed charge. The insulator has just enough extra anions to take the electrons of the faces' cut bonds. The insulator was melted and quenched between the faces by the learned potential PET-MAD, with every mass set to 25 u, under restraints that keep the channel whole, its back bonds free of anions, the anions apart and the film unpolarised. Then r²SCAN relaxed it for up to about eight steps at one k-point, with the channel's inner planes held, and lined up the two sides by the potentials at their atoms. The insulator's edges are medians over 6 cells of the glass alone, which PET-MAD quenched and r²SCAN relaxed. They are from PBE0 with 1/ε∞ of exact exchange, in one snapshot of PET-MAD's zero-point and 300 K vibrations. The channel's edges are HSE06's at r²SCAN's lattice, with the valence edge raised as spin–orbit coupling raises r²SCAN's. The code is our DFT code, but for the channel's lattice and spin–orbit shift and the glass's ε∞, which are VASP's.", "check_against_measurements": {"summary": "This method failed its check, against internal photoemission from one group on 12 channels and photoemission from seven groups on silicon. Between channels, a change in the insulator's conduction edge over the channel's valence edge was 0.68 eV off (root mean square), where 0.5 was allowed and predicting no change gives 0.70. A change of insulator was 0.69 eV off for electrons, against 0.64, and 0.87 for holes, against 0.92. Without silica, both were about twice as far off as predicting no change. Against internal photoemission, the conduction edges of insulators other than silica lay 0.5 eV too low on silicon, on average, and 0.5 eV too high on germanium. Barriers for holes were 0.7 eV too high on average, and Al₂O₃'s and HfO₂'s on silicon 0.9 to 2.3 eV too high. Nine of the alloy channels weren't compared, SiGe among them. The channel's gap, which the barrier for electrons subtracts, is unchecked, as are the density, the permittivity and the bonds.", "properties": {}}, "caveats": ["The potential feels no long-range field, and it sets where the ions near the interface end up, and so the interface's dipole. Melting eight pairs again in r²SCAN moved their mean barriers by up to 0.7 eV, and the standard errors leave that out.", "A stack has a gap if r²SCAN gives it over 0.3 eV at its one k-point. The others are averaged in, and the mean is unsound if they are the majority.", "By our own rule, a cell is partly crystallised if its cations' strongest Bragg peak is over half a perfect crystal's. Glassy ones have 0.15 to 0.4 of it, and some lie between.", "The hybrid's gaps of these glasses can miss those of real films by about 2 eV either way. Silica's is 9.9 eV against a measured 8.9 (Afanas'ev and Stesmans, 2000)."], "against_photoemission": "This very pair wasn't compared. In the check's HfO₂ on Ge, the insulator's conduction edge over the channel's valence edge is 0.52 eV above one group's measured value, and the barrier for holes is within 0.1 eV of what follows from that group's gap of the insulator. This design may miss by another amount.", "this_stack": {"electron_barrier_ev": 2.908, "hole_barrier_ev": 3.43, "r2scan_gap_at_one_k_point_ev": 0.789}, "mean_of_all_stacks": {"electron_barrier_ev": 3.07, "hole_barrier_ev": 3.269, "percent_with_a_gap": 90.0}, "partly_crystallised": false, "strongest_bragg_peak_of_the_cations": 0.257, "mean_atom_of_the_channel_faces": {"bonds_to_insulator_anions": 2.125, "bonds_to_insulator_cations": 0.0, "bonds_along_the_face": 0.0, "share_with_under_four_bonds": 0.0}, "largest_force_left_ev_angstrom": 0.149, "quench_ps": 13.8, "structure_from_learned_potential": {"lattice_angstrom": [[11.361, 0.0, 0.0], [0.0, 11.361, 0.0], [0.0, 0.0, 32.021]], "sites_fractional": [["Ge", 0.0158, 0.0228, 0.4347], ["Ge", 0.2437, 0.2022, 0.4385], ["Ge", 0.0161, 0.4846, 0.4504], ["Ge", 0.2291, 0.7609, 0.4433], ["Ge", 0.5511, 0.9701, 0.4522], ["Ge", 0.7716, 0.2949, 0.4478], ["Ge", 0.5052, 0.542, 0.4488], ["Ge", 0.7335, 0.7202, 0.4472], ["Ge", 0.1402, 0.369, 0.4012], ["Ge", 0.4006, 0.098, 0.4026], ["Ge", 0.1177, 0.8756, 0.3931], ["Ge", 0.3793, 0.6522, 0.4001], ["Ge", 0.6143, 0.3888, 0.405], ["Ge", 0.8695, 0.1439, 0.4001], ["Ge", 0.645, 0.8643, 0.3967], ["Ge", 0.8871, 0.6173, 0.4054], ["Ge", 0.0043, 0.2574, 0.3555], ["Ge", 0.2571, 0.9988, 0.3548], ["Ge", 0.9927, 0.7445, 0.3548], ["Ge", 0.2589, 0.5067, 0.3579], ["Ge", 0.5009, 0.2493, 0.3587], ["Ge", 0.7573, 0.0053, 0.3556], ["Ge", 0.5065, 0.7571, 0.3532], ["Ge", 0.7516, 0.5008, 0.3584], ["Ge", 0.125, 0.125, 0.3104], ["Ge", 0.375, 0.375, 0.3104], ["Ge", 0.125, 0.625, 0.3104], ["Ge", 0.375, 0.875, 0.3104], ["Ge", 0.625, 0.125, 0.3104], ["Ge", 0.875, 0.375, 0.3104], ["Ge", 0.625, 0.625, 0.3104], ["Ge", 0.875, 0.875, 0.3104], ["Ge", 0.0, 0.0, 0.2661], ["Ge", 0.25, 0.25, 0.2661], ["Ge", 0.0, 0.5, 0.2661], ["Ge", 0.25, 0.75, 0.2661], ["Ge", 0.5, 0.0, 0.2661], ["Ge", 0.75, 0.25, 0.2661], ["Ge", 0.5, 0.5, 0.2661], ["Ge", 0.75, 0.75, 0.2661], ["Ge", 0.125, 0.375, 0.2217], ["Ge", 0.375, 0.125, 0.2217], ["Ge", 0.125, 0.875, 0.2217], ["Ge", 0.375, 0.625, 0.2217], ["Ge", 0.625, 0.375, 0.2217], ["Ge", 0.875, 0.125, 0.2217], ["Ge", 0.625, 0.875, 0.2217], ["Ge", 0.875, 0.625, 0.2217], ["Ge", 0.0, 0.25, 0.1774], ["Ge", 0.25, 0.0, 0.1774], ["Ge", 0.0, 0.75, 0.1774], ["Ge", 0.25, 0.5, 0.1774], ["Ge", 0.5, 0.25, 0.1774], ["Ge", 0.75, 0.0, 0.1774], ["Ge", 0.5, 0.75, 0.1774], ["Ge", 0.75, 0.5, 0.1774], ["Ge", 0.125, 0.125, 0.133], ["Ge", 0.375, 0.375, 0.133], ["Ge", 0.125, 0.625, 0.133], ["Ge", 0.375, 0.875, 0.133], ["Ge", 0.625, 0.125, 0.133], ["Ge", 0.875, 0.375, 0.133], ["Ge", 0.625, 0.625, 0.133], ["Ge", 0.875, 0.875, 0.133], ["Ge", 0.999, 0.9969, 0.088], ["Ge", 0.2441, 0.2573, 0.0883], ["Ge", 0.9942, 0.5044, 0.0908], ["Ge", 0.2477, 0.7524, 0.0887], ["Ge", 0.4925, 0.0059, 0.0892], ["Ge", 0.7553, 0.254, 0.0851], ["Ge", 0.5034, 0.4995, 0.0867], ["Ge", 0.7456, 0.7581, 0.0886], ["Ge", 0.1105, 0.3798, 0.0461], ["Ge", 0.3655, 0.1322, 0.0443], ["Ge", 0.1162, 0.8679, 0.0427], ["Ge", 0.3776, 0.632, 0.046], ["Ge", 0.631, 0.3844, 0.0384], ["Ge", 0.8876, 0.1236, 0.041], ["Ge", 0.6083, 0.8747, 0.0461], ["Ge", 0.8806, 0.6357, 0.0476], ["Ge", 0.0376, 0.2386, 0.9935], ["Ge", 0.2523, 0.9864, 0.0028], ["Ge", 0.0085, 0.7287, 0.9944], ["Ge", 0.229, 0.5207, 0.0079], ["Ge", 0.5118, 0.2347, 0.999], ["Ge", 0.7176, 0.0256, 0.0069], ["Ge", 0.4623, 0.772, 0.9934], ["Ge", 0.7605, 0.5318, 0.998], ["O", 0.1795, 0.1302, 0.7947], ["Hf", 0.1997, 0.2763, 0.7489], ["O", 0.4261, 0.3461, 0.8704], ["O", 0.1719, 0.7755, 0.906], ["Hf", 0.1926, 0.7215, 0.5955], ["P", 0.8471, 0.3605, 0.9365], ["Hf", 0.7676, 0.288, 0.7284], ["O", 0.1335, 0.1015, 0.4618], ["O", 0.4631, 0.5409, 0.8054], ["Hf", 0.7414, 0.7875, 0.6953], ["O", 0.1563, 0.2557, 0.9581], ["Hf", 0.4756, 0.7705, 0.8949], ["O", 0.7777, 0.6073, 0.7029], ["O", 0.2166, 0.4537, 0.8868], ["O", 0.2784, 0.3739, 0.5479], ["O", 0.8123, 0.123, 0.5472], ["Hf", 0.3409, 0.1857, 0.5378], ["O", 0.7741, 0.7871, 0.4953], ["O", 0.4866, 0.9409, 0.6642], ["Hf", 0.1239, 0.9802, 0.5277], ["O", 0.505, 0.7532, 0.8271], ["Hf", 0.6089, 0.5374, 0.7139], ["O", 0.6878, 0.9003, 0.8054], ["O", 0.7311, 0.2823, 0.5027], ["O", 0.2757, 0.1655, 0.8822], ["Hf", 0.3855, 0.8468, 0.5281], ["Hf", 0.6176, 0.0404, 0.6759], ["Hf", 0.416, 0.7872, 0.6829], ["O", 0.694, 0.3537, 0.8526], ["O", 0.6991, 0.6397, 0.9659], ["O", 0.0061, 0.16, 0.8445], ["O", 0.6622, 0.5984, 0.8343], ["P", 0.4874, 0.276, 0.7428], ["O", 0.3314, 0.6233, 0.7077], ["Hf", 0.3832, 0.1851, 0.832], ["O", 0.6279, 0.6222, 0.4734], ["O", 0.663, 0.6037, 0.6015], ["O", 0.0626, 0.3696, 0.7739], ["O", 0.7397, 0.3105, 0.5808], ["Hf", 0.7094, 0.4488, 0.6191], ["O", 0.6881, 0.4086, 0.6797], ["O", 0.13, 0.6262, 0.9783], ["O", 0.4876, 0.4053, 0.7281], ["O", 0.9048, 0.2586, 0.9615], ["Hf", 0.7448, 0.7966, 0.9392], ["O", 0.835, 0.5784, 0.5438], ["O", 0.3683, 0.2187, 0.7327], ["O", 0.6549, 0.8575, 0.8867], ["P", 0.0724, 0.0709, 0.8162], ["Hf", 0.9446, 0.5934, 0.6779], ["O", 0.9832, 0.0182, 0.7856], ["O", 0.1294, 0.5915, 0.6709], ["O", 0.8952, 0.4993, 0.626], ["O", 0.741, 0.9286, 0.6539], ["O", 0.3084, 0.4929, 0.6459], ["P", 0.0461, 0.5023, 0.781], ["Hf", 0.8085, 0.9833, 0.7657], ["O", 0.9641, 0.0388, 0.6425], ["Hf", 0.2484, 0.5303, 0.5152], ["O", 0.1377, 0.535, 0.5799], ["P", 0.5555, 0.6369, 0.8082], ["O", 0.9197, 0.7544, 0.9507], ["O", 0.7268, 0.1474, 0.8899], ["O", 0.1631, 0.5473, 0.8013], ["O", 0.0624, 0.4839, 0.5046], ["Hf", 0.6397, 0.0151, 0.8527], ["O", 0.1218, 0.1782, 0.7074], ["O", 0.4625, 0.8559, 0.4714], ["O", 0.5891, 0.2093, 0.7196], ["O", 0.2915, 0.4703, 0.9605], ["O", 0.4812, 0.0199, 0.811], ["O", 0.0299, 0.7643, 0.6032], ["O", 0.2987, 0.6742, 0.5442], ["O", 0.89, 0.39, 0.4563], ["O", 0.2908, 0.3271, 0.8049], ["O", 0.1902, 0.0078, 0.953], ["O", 0.7121, 0.3487, 0.9389], ["O", 0.3598, 0.2488, 0.6143], ["O", 0.5628, 0.8073, 0.9516], ["O", 0.9435, 0.5209, 0.813], ["O", 0.5146, 0.1356, 0.8732], ["O", 0.5342, 0.7751, 0.5498], ["Hf", 0.9112, 0.8906, 0.6157], ["O", 0.2282, 0.8596, 0.4867], ["O", 0.1215, 0.9749, 0.8456], ["Hf", 0.524, 0.8826, 0.7764], ["O", 0.4058, 0.5065, 0.4883], ["O", 0.5375, 0.3824, 0.6154], ["O", 0.7748, 0.8505, 0.5718], ["O", 0.3632, 0.6297, 0.8735], ["O", 0.2208, 0.8776, 0.5654], ["O", 0.5655, 0.1681, 0.6341], ["O", 0.2229, 0.4288, 0.714], ["Hf", 0.0089, 0.1953, 0.6632], ["O", 0.8445, 0.8315, 0.7409], ["P", 0.8028, 0.2556, 0.5431], ["O", 0.1783, 0.1289, 0.5497], ["O", 0.0071, 0.5623, 0.7404], ["P", 0.4977, 0.2564, 0.6067], ["O", 0.3819, 0.9051, 0.9934], ["O", 0.2964, 0.767, 0.6399], ["O", 0.458, 0.2781, 0.948], ["P", 0.2485, 0.5374, 0.6867], ["O", 0.0869, 0.302, 0.6227], ["O", 0.9239, 0.3168, 0.5437], ["Hf", 0.3102, 0.482, 0.8332], ["O", 0.3805, 0.7016, 0.9472], ["O", 0.8941, 0.7555, 0.6626], ["O", 0.3832, 0.9075, 0.8873], ["O", 0.3903, 0.0204, 0.5306], ["O", 0.671, 0.009, 0.4858], ["O", 0.5117, 0.2619, 0.7896], ["O", 0.6992, 0.4519, 0.7596], ["Hf", 0.2864, 0.3104, 0.9198], ["Hf", 0.5896, 0.2784, 0.8968], ["Hf", 0.8398, 0.2227, 0.8477], ["Hf", 0.2154, 0.9401, 0.8974], ["O", 0.3283, 0.2465, 0.4808], ["O", 0.9726, 0.9548, 0.5588], ["O", 0.8354, 0.3039, 0.7899], ["O", 0.9007, 0.3078, 0.6915], ["O", 0.8756, 0.4751, 0.961], ["O", 0.7761, 0.9457, 0.965], ["O", 0.7883, 0.1118, 0.7225], ["O", 0.5081, 0.2247, 0.5605], ["O", 0.761, 0.0964, 0.8154], ["O", 0.1812, 0.6238, 0.4639], ["Hf", 0.9643, 0.4854, 0.561], ["O", 0.5919, 0.6745, 0.7639], ["O", 0.6199, 0.1299, 0.9829], ["O", 0.9629, 0.9632, 0.4825], ["O", 0.8955, 0.3579, 0.8923], ["O", 0.3925, 0.8453, 0.7399], ["Hf", 0.2431, 0.6197, 0.9198], ["Hf", 0.8147, 0.9552, 0.5199], ["Hf", 0.6909, 0.7036, 0.5508], ["O", 0.6359, 0.9302, 0.7287], ["Hf", 0.2307, 0.3806, 0.6066], ["Hf", 0.7746, 0.4651, 0.8134], ["O", 0.5725, 0.6969, 0.6847]]}, "structure_after_r2scan": {"lattice_angstrom": [[11.361, 0.0, 0.0], [0.0, 11.361, 0.0], [0.0, 0.0, 32.021]], "sites_fractional": [["Ge", 0.0129, 0.0187, 0.4325], ["Ge", 0.2418, 0.1979, 0.4367], ["Ge", 0.0182, 0.4848, 0.4484], ["Ge", 0.2216, 0.7498, 0.44], ["Ge", 0.5437, 0.9632, 0.4494], ["Ge", 0.7717, 0.2941, 0.445], ["Ge", 0.5042, 0.5374, 0.446], ["Ge", 0.7333, 0.7146, 0.4444], ["Ge", 0.1396, 0.3656, 0.4008], ["Ge", 0.3995, 0.0962, 0.4021], ["Ge", 0.1145, 0.8717, 0.3917], ["Ge", 0.3783, 0.6493, 0.3993], ["Ge", 0.6134, 0.3844, 0.4037], ["Ge", 0.869, 0.1416, 0.3994], ["Ge", 0.6438, 0.8603, 0.3956], ["Ge", 0.8884, 0.6142, 0.4048], ["Ge", 0.0035, 0.2562, 0.3547], ["Ge", 0.2563, 0.9968, 0.3544], ["Ge", 0.9895, 0.7423, 0.3532], ["Ge", 0.2577, 0.5043, 0.3569], ["Ge", 0.4992, 0.2465, 0.3573], ["Ge", 0.7559, 0.0032, 0.3547], ["Ge", 0.5044, 0.7552, 0.3522], ["Ge", 0.751, 0.4996, 0.3576], ["Ge", 0.125, 0.125, 0.3104], ["Ge", 0.375, 0.375, 0.3104], ["Ge", 0.125, 0.625, 0.3104], ["Ge", 0.375, 0.875, 0.3104], ["Ge", 0.625, 0.125, 0.3104], ["Ge", 0.875, 0.375, 0.3104], ["Ge", 0.625, 0.625, 0.3104], ["Ge", 0.875, 0.875, 0.3104], ["Ge", 0.0, 0.0, 0.2661], ["Ge", 0.25, 0.25, 0.2661], ["Ge", 0.0, 0.5, 0.2661], ["Ge", 0.25, 0.75, 0.2661], ["Ge", 0.5, 0.0, 0.2661], ["Ge", 0.75, 0.25, 0.2661], ["Ge", 0.5, 0.5, 0.2661], ["Ge", 0.75, 0.75, 0.2661], ["Ge", 0.125, 0.375, 0.2217], ["Ge", 0.375, 0.125, 0.2217], ["Ge", 0.125, 0.875, 0.2217], ["Ge", 0.375, 0.625, 0.2217], ["Ge", 0.625, 0.375, 0.2217], ["Ge", 0.875, 0.125, 0.2217], ["Ge", 0.625, 0.875, 0.2217], ["Ge", 0.875, 0.625, 0.2217], ["Ge", 0.0, 0.25, 0.1774], ["Ge", 0.25, 0.0, 0.1774], ["Ge", 0.0, 0.75, 0.1774], ["Ge", 0.25, 0.5, 0.1774], ["Ge", 0.5, 0.25, 0.1774], ["Ge", 0.75, 0.0, 0.1774], ["Ge", 0.5, 0.75, 0.1774], ["Ge", 0.75, 0.5, 0.1774], ["Ge", 0.125, 0.125, 0.133], ["Ge", 0.375, 0.375, 0.133], ["Ge", 0.125, 0.625, 0.133], ["Ge", 0.375, 0.875, 0.133], ["Ge", 0.625, 0.125, 0.133], ["Ge", 0.875, 0.375, 0.133], ["Ge", 0.625, 0.625, 0.133], ["Ge", 0.875, 0.875, 0.133], ["Ge", 0.9983, 0.9958, 0.0881], ["Ge", 0.2443, 0.2558, 0.0885], ["Ge", 0.9943, 0.5031, 0.091], ["Ge", 0.2465, 0.7519, 0.0887], ["Ge", 0.4924, 0.004, 0.0889], ["Ge", 0.755, 0.2537, 0.0851], ["Ge", 0.5026, 0.4992, 0.0869], ["Ge", 0.7447, 0.7579, 0.0887], ["Ge", 0.1078, 0.3756, 0.046], ["Ge", 0.3624, 0.1292, 0.0435], ["Ge", 0.1138, 0.8658, 0.042], ["Ge", 0.3735, 0.6286, 0.0452], ["Ge", 0.628, 0.3815, 0.0378], ["Ge", 0.8812, 0.1179, 0.0413], ["Ge", 0.6048, 0.8699, 0.045], ["Ge", 0.8769, 0.6317, 0.0476], ["Ge", 0.0249, 0.2365, 0.9943], ["Ge", 0.2513, 0.9824, 0.0021], ["Ge", 0.0032, 0.7245, 0.9947], ["Ge", 0.2236, 0.5163, 0.0083], ["Ge", 0.5077, 0.2311, 0.9993], ["Ge", 0.712, 0.0215, 0.0061], ["Ge", 0.4574, 0.7683, 0.9933], ["Ge", 0.7558, 0.528, 0.9984], ["O", 0.1584, 0.1215, 0.7923], ["Hf", 0.1821, 0.2678, 0.7483], ["O", 0.4103, 0.3396, 0.8701], ["O", 0.1637, 0.7694, 0.9052], ["Hf", 0.1818, 0.7126, 0.5929], ["P", 0.8336, 0.3521, 0.9369], ["Hf", 0.7499, 0.2789, 0.7267], ["O", 0.1325, 0.0949, 0.459], ["O", 0.4381, 0.5355, 0.8025], ["Hf", 0.7268, 0.7806, 0.6934], ["O", 0.1417, 0.249, 0.9577], ["Hf", 0.4642, 0.7599, 0.8949], ["O", 0.7632, 0.6005, 0.7001], ["O", 0.2015, 0.446, 0.8873], ["O", 0.2723, 0.3688, 0.5466], ["O", 0.8051, 0.1179, 0.5443], ["Hf", 0.3308, 0.1773, 0.5368], ["O", 0.7726, 0.7815, 0.4928], ["O", 0.474, 0.9323, 0.6616], ["Hf", 0.1153, 0.9718, 0.5257], ["O", 0.4843, 0.7462, 0.8254], ["Hf", 0.5927, 0.5301, 0.7115], ["O", 0.6663, 0.8934, 0.8042], ["O", 0.7265, 0.2784, 0.4996], ["O", 0.263, 0.1586, 0.8816], ["Hf", 0.3758, 0.8382, 0.5247], ["Hf", 0.6036, 0.0317, 0.6745], ["Hf", 0.4015, 0.7799, 0.6812], ["O", 0.6784, 0.3466, 0.8525], ["O", 0.6936, 0.6344, 0.9659], ["O", 0.9882, 0.1501, 0.8429], ["O", 0.6376, 0.5875, 0.832], ["P", 0.4706, 0.2707, 0.7416], ["O", 0.3182, 0.6165, 0.7066], ["Hf", 0.3696, 0.1781, 0.8314], ["O", 0.6266, 0.6179, 0.4707], ["O", 0.6544, 0.5957, 0.5979], ["O", 0.0422, 0.3601, 0.772], ["O", 0.7326, 0.3057, 0.5779], ["Hf", 0.6995, 0.442, 0.6169], ["O", 0.6714, 0.4022, 0.6772], ["O", 0.1235, 0.6215, 0.9785], ["O", 0.4716, 0.3994, 0.7263], ["O", 0.8899, 0.2512, 0.9628], ["Hf", 0.737, 0.7911, 0.9385], ["O", 0.8297, 0.5718, 0.5417], ["O", 0.3515, 0.2134, 0.7319], ["O", 0.6461, 0.8501, 0.8854], ["P", 0.0553, 0.0603, 0.8152], ["Hf", 0.9315, 0.5881, 0.6764], ["O", 0.9664, 0.0035, 0.7853], ["O", 0.1163, 0.5819, 0.6704], ["O", 0.8839, 0.4922, 0.6247], ["O", 0.7279, 0.9222, 0.6523], ["O", 0.2962, 0.4803, 0.6466], ["P", 0.0272, 0.4928, 0.7801], ["Hf", 0.7905, 0.9731, 0.7656], ["O", 0.9543, 0.0298, 0.64], ["Hf", 0.2459, 0.5204, 0.5124], ["O", 0.1289, 0.527, 0.5798], ["P", 0.5321, 0.6297, 0.806], ["O", 0.9127, 0.7517, 0.9514], ["O", 0.7107, 0.1402, 0.8896], ["O", 0.1428, 0.5363, 0.8012], ["O", 0.0574, 0.4797, 0.5037], ["Hf", 0.6243, 0.0066, 0.8528], ["O", 0.1074, 0.1737, 0.7048], ["O", 0.4522, 0.8498, 0.4679], ["O", 0.5713, 0.2032, 0.7182], ["O", 0.2824, 0.4634, 0.9604], ["O", 0.46, 0.0157, 0.8091], ["O", 0.0192, 0.7551, 0.6015], ["O", 0.2893, 0.6646, 0.5415], ["O", 0.8858, 0.3936, 0.4526], ["O", 0.2731, 0.3182, 0.8045], ["O", 0.1873, 0.0004, 0.9522], ["O", 0.6987, 0.342, 0.9388], ["O", 0.3503, 0.2401, 0.6113], ["O", 0.5555, 0.7976, 0.9502], ["O", 0.9226, 0.5104, 0.8115], ["O", 0.501, 0.1297, 0.8719], ["O", 0.5266, 0.7657, 0.5449], ["Hf", 0.8993, 0.8817, 0.6137], ["O", 0.2185, 0.8451, 0.4843], ["O", 0.1094, 0.9683, 0.8451], ["Hf", 0.5034, 0.8777, 0.7752], ["O", 0.4022, 0.5018, 0.485], ["O", 0.5275, 0.3747, 0.6116], ["O", 0.7648, 0.8442, 0.5693], ["O", 0.3538, 0.6176, 0.8743], ["O", 0.2108, 0.8676, 0.5628], ["O", 0.5555, 0.1621, 0.6328], ["O", 0.2086, 0.423, 0.7151], ["Hf", 0.9972, 0.1869, 0.6601], ["O", 0.8273, 0.8227, 0.7398], ["P", 0.7962, 0.2505, 0.5403], ["O", 0.1682, 0.1204, 0.548], ["O", 0.9903, 0.5542, 0.7394], ["P", 0.4885, 0.2478, 0.6043], ["O", 0.3806, 0.9033, 0.9908], ["O", 0.2854, 0.7569, 0.6374], ["O", 0.4474, 0.2704, 0.948], ["P", 0.235, 0.5287, 0.6868], ["O", 0.0768, 0.2941, 0.6202], ["O", 0.9175, 0.3109, 0.5408], ["Hf", 0.2923, 0.4717, 0.8332], ["O", 0.3705, 0.6963, 0.9472], ["O", 0.8812, 0.7498, 0.6608], ["O", 0.3753, 0.8989, 0.8862], ["O", 0.3768, 0.0119, 0.5269], ["O", 0.6626, 0.001, 0.4836], ["O", 0.4962, 0.2581, 0.7884], ["O", 0.6846, 0.4459, 0.7567], ["Hf", 0.2733, 0.3034, 0.9201], ["Hf", 0.5748, 0.2711, 0.8971], ["Hf", 0.8237, 0.2152, 0.8474], ["Hf", 0.2072, 0.9338, 0.8965], ["O", 0.3195, 0.2433, 0.4807], ["O", 0.9641, 0.9448, 0.5567], ["O", 0.8126, 0.2937, 0.789], ["O", 0.8792, 0.2904, 0.6874], ["O", 0.8654, 0.4674, 0.9604], ["O", 0.7652, 0.9421, 0.9629], ["O", 0.768, 0.1022, 0.7231], ["O", 0.5005, 0.2121, 0.5586], ["O", 0.7504, 0.0823, 0.8168], ["O", 0.173, 0.6086, 0.4588], ["Hf", 0.9576, 0.4786, 0.5593], ["O", 0.5705, 0.667, 0.7619], ["O", 0.6126, 0.1248, 0.9821], ["O", 0.9577, 0.9606, 0.4804], ["O", 0.8823, 0.3459, 0.8928], ["O", 0.3753, 0.8419, 0.7375], ["Hf", 0.2326, 0.6127, 0.9203], ["Hf", 0.8076, 0.9493, 0.5174], ["Hf", 0.6838, 0.6963, 0.5475], ["O", 0.6183, 0.922, 0.7274], ["Hf", 0.2206, 0.3743, 0.6051], ["Hf", 0.7535, 0.4564, 0.8114], ["O", 0.5578, 0.6901, 0.6823]]}, "definitions": "The barrier for holes is the channel's valence edge less the insulator's, and that for electrons is the insulator's conduction edge less the channel's. By our own rule, the glass's valence edge passes over one filled level for every 20 anions, which in oxides usually puts it 0.2 to 0.7 eV under the highest, and with nitrogen can put it further. Its conduction edge passes over up to as many empty levels that are spread over fewer than ten atoms.", "run_times": ["r²SCAN and HSE06 on the channel's crystal in our DFT code (8 atoms): 44 s on 16 vCPUs (Intel Xeon).", "melt, quench and vibrations of the glass with PET-MAD, 6 runs (93 atoms): 1,009 to 1,897 s each on 4 vCPUs (AMD EPYC, Intel Xeon).", "r²SCAN relaxation of the glass in our DFT code, 6 runs (93 atoms): 113 to 845 s each on 16 vCPUs (AMD EPYC).", "levels of the glass in our DFT code, once with HSE06 and twice with dielectric-dependent PBE0, 6 runs (93 atoms): 370 to 1,429 s each on 16 vCPUs (AMD EPYC, Intel Xeon).", "melt and quench of the insulator on the channel with PET-MAD, 10 runs (228 atoms): 677 to 1,354 s each on 16 vCPUs (AMD EPYC, Intel Xeon).", "r²SCAN relaxation of the stack in our DFT code, 10 runs (228 atoms): 340 to 886 s each on 16 vCPUs (AMD EPYC, Intel Xeon)."]}